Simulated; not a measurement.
{"formula": "MoCr2MnAl2", "space_group": "P4mm", "property": "vacancy", "of": {"defect": "Cr vacancy", "site": ["Cr", "1a", 0, 0, 0.3576], "charge": 0}, "method": {"name": "r²SCAN supercell, relaxed in a fixed cell", "program": "dft", "known_error": "In 25 pure metals the vacancy's energy was 0.3 eV from the measured one on average and up to 1.1 eV off; no alloy or metallic compound was checked, and of magnetic compounds only two oxides, whose O vacancies were 0.3 and 0.9 eV too high."}, "notes": ["It is in a ferrimagnetic supercell of 60 atoms that repeats every 9.7 Å.", "In the compound the chemical potential of Cr is at most its element's, and wherever it is lower, the vacancy costs less by as much.", "An element's sites are numbered in the order in which the structure lists them.", "The remaining notes are on the crystal's structure and ground state.", "r²SCAN puts the magnetic metals Cr, Fe and Co too low in energy beside many of their compounds, so one that has been made can seem unstable, most of all where that element is among its competing phases.", "r²SCAN can give a metal moments that are too large, or that the real one lacks, and can choose the wrong order.", "r²SCAN's large moments on Cr made several metals' volumes over 5% too large in our tests."], "values": {"formation_energy_with_its_atom_put_in_its_element_eV": 1.28, "the_same_with_no_atom_moved_eV": 1.61, "element_as": "antiferromagnetic bcc Cr (space group Im-3m)", "change_of_net_moment_muB": 2.5}, "structure": {"cell": {"a": 3.082, "c": 8.826}, "sites": [["Mo", "1a", 0, 0, 0], ["Cr", "1a", 0, 0, 0.3576], ["Cr", "1b", 0.5, 0.5, 0.5041], ["Mn", "1b", 0.5, 0.5, 0.8421], ["Al", "1a", 0, 0, 0.6786], ["Al", "1b", 0.5, 0.5, 0.1768]], "relaxed_in": "r²SCAN", "starting_structure": "a calculated one, made by putting other elements into a structure from the Materials Project or the Crystallography Open Database and relaxing it with the learned potential PET-OMat"}, "ground_state": {"method": "r²SCAN", "program": "dft", "energy_above_hull_meV_per_atom": 104, "magnetic_order": "ferrimagnetic"}, "notes_on_the_results": {"notes": ["Of the sites that DFT relaxed, the cheapest is Cr1.", "Relaxing moves the nearest atoms: 4 Cr by 0.04 Å inwards; 5 Al by between 0.15 Å inwards and 0.02 Å outwards.", "A learned potential (PET-OMat) gave DFT its first guesses, and found no other low minimum by pushing the atoms around this vacancy. Also relaxed: Cr2, 0.09 eV higher (its largest move is Al's 0.15 Å)."]}, "run_times": {"this_property": ["The learned potential PET-OMat, relaxations of a supercell with a vacancy (59 atoms, 2 defect positions): 31 s on 16 vCPUs (Intel Xeon).", "r²SCAN relaxation in a fixed cell, 3 runs (3×3×3 k-mesh, spin-polarised): from 2.5 min to 3.0 min (both of those: 59 atoms, 5 steps) on 16 vCPUs, summing to 8.1 min.", "r²SCAN single point, 5 runs (spin-polarised): from 59 s (6 atoms, 1,800 k-points) to 7.9 min (59 atoms, 180 k-points) on 16 vCPUs, summing to 19 min.", "r²SCAN single point (6 atoms, 270 k-points, spin-polarised): 36 s on 4 vCPUs (Intel Xeon).", "Together these used 7.5 vCPU-hours.", "Its runs, timed or not, include those on the perfect crystal, but not any shared ones behind its element's energy."]}}